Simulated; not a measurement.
{"formula": "RbHgFe2Br8", "space_group": "P-1", "property": "Bader charges", "method": {"name": "r²SCAN+U+rVV10 (U = 2.5 eV on Fe), with Bader's analysis of the density", "program": "our DFT code", "known_error": "In our tests on over 100 crystals, our DFT code's and VASP's mean charges of an element differed by 0.01 e in the median, and by about 0.3 e at most, in perchlorates, where our DFT code's match a calculation with all the electrons."}, "notes": ["Sites are numbered by element in the order of the structure's list, and are given only where an element's atoms differ by 0.05 e or more.", "A Bader charge is not an oxidation state: in a salt it's usually smaller, and in an alloy it also counts how the atoms share the space.", "Our own script averages the atoms' charges, and gives any maximum of the density on a bond between two like atoms of a non-metal or metalloid to those atoms.", "The values leave out spin–orbit coupling.", "The remaining notes are on the crystal's structure and ground state.", "In our tests on five chlorides and bromides, the gap in r²SCAN with a U was up to 1.5 eV too narrow.", "r²SCAN+U+rVV10 can choose the wrong magnetic order, or give one to a crystal that really has none.", "With a U, an order of the d orbitals can distort a crystal far more than it really does."], "values": {"mean_charges_e": {"Rb": 0.87, "Hg": 0.76, "Fe": 1.31, "Br": -0.53}, "charges_of_unlike_sites_e": {"Fe1": 1.21, "Fe2": 1.42, "Fe3": 1.2, "Fe4": 1.42, "Br1": -0.54, "Br2": -0.47, "Br3": -0.65, "Br4": -0.45, "Br5": -0.5, "Br6": -0.53, "Br7": -0.53, "Br8": -0.66, "Br9": -0.52, "Br10": -0.52, "Br11": -0.61, "Br12": -0.55, "Br13": -0.51, "Br14": -0.56, "Br15": -0.44, "Br16": -0.47}, "mean_basin_volumes_Å3": {"Rb": 29.1, "Hg": 22.3, "Fe": 13.6, "Br": 38.4}}, "structure": {"cell": {"a": 6.568, "b": 12.751, "c": 20.094, "alpha": 77.12, "beta": 88.39, "gamma": 77.77}, "sites": [["Rb", "2i", 0.079, 0.8435, 0.2511], ["Rb", "2i", 0.4025, 0.6271, 0.7499], ["Hg", "1a", 0, 0, 0], ["Hg", "1e", 0.5, 0.5, 0], ["Hg", "2i", 0.2717, 0.8061, 0.4927], ["Fe", "2i", 0.0119, 0.3607, 0.8923], ["Fe", "2i", 0.2126, 0.3893, 0.6084], ["Fe", "2i", 0.2569, 0.1306, 0.3838], ["Fe", "2i", 0.4462, 0.1533, 0.1151], ["Br", "2i", 0.1188, 0.6498, 0.4016], ["Br", "2i", 0.1199, 0.1507, 0.9069], ["Br", "2i", 0.1237, 0.2493, 0.2789], ["Br", "2i", 0.1417, 0.634, 0.9932], ["Br", "2i", 0.1433, 0.129, 0.5018], ["Br", "2i", 0.1526, 0.0714, 0.1228], ["Br", "2i", 0.1638, 0.5763, 0.6078], ["Br", "2i", 0.1648, 0.5841, 0.216], ["Br", "2i", 0.325, 0.9351, 0.3717], ["Br", "2i", 0.3302, 0.3443, 0.1099], ["Br", "2i", 0.3431, 0.417, 0.8882], ["Br", "2i", 0.3463, 0.9228, 0.7862], ["Br", "2i", 0.3701, 0.8457, 0.6108], ["Br", "2i", 0.3749, 0.2821, 0.711], ["Br", "2i", 0.3946, 0.3664, 0.5055], ["Br", "2i", 0.4091, 0.8626, 0.9915]], "relaxed_in": "r²SCAN+U+rVV10 (U = 2.5 eV on Fe)", "starting_structure": "a calculated one from the Alexandria database"}, "ground_state": {"method": "r²SCAN+U+rVV10", "program": "our DFT code", "energy_above_hull_meV_per_atom": 70, "magnetic_order": "antiferromagnetic"}, "notes_on_the_results": {"notes": ["The basins leave out 4% of the cell, where the density is under 0.001 electrons per bohr³.", "The remaining notes are on the crystal's structure and ground state.", "The crystal's relaxation began in space group C2/m with 12 atoms in the primitive cell, and didn't keep that symmetry."]}, "run_times": {"this_property": ["Our DFT code, r²SCAN+U+rVV10 single point with Bader charges (48 atoms, 36 k-points, spin-polarised): 24 min on 16 vCPUs (Intel Xeon)."]}}